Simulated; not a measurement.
{"step": "NH2* → NH* + H*", "face": "C54-TiSi₂(111)", "about": "Part of a network of reactions for the thermal atomic layer deposition of TiSi2 on itself. The slab was cut from the crystal at rev-vdW-DF2's lattice (a = 4.805, b = 8.267, c = 8.541 Å), and is 6.9 Å thick, with its lowest 42% of atoms held and Si outermost. In rev-vdW-DF2 it had the lowest surface energy of 26 endings of 9 low-index faces that aren't polar, each in its smallest cell, at chemical potentials midway between those of the film's equilibria with its two neighbouring solids. In rev-vdW-DF2's tests of this slab with Cl, CO and an adatom, a finer k-mesh than the energies' moved an energy of adsorption by up to 0.01 eV (1.1%), a wider cell (where the site was the same) by 0.006 eV (0.5%), and more held layers by 0.04 eV (3.5%), where the percentages are of those energies' mean size. The film is taken to be this form of the crystal, though it may grow in another, or be amorphous.", "method": "Plane-wave PAW DFT in our DFT code. rev-vdW-DF2 made the structures and vibrations, from starts that learned potentials proposed, and r²SCAN+rVV10, optB88-vdW and RPBE are single points on those structures. optB88-vdW is close kin to rev-vdW-DF2, so their agreement shows little, and RPBE has no dispersion, so it binds large fragments too weakly. A star marks what is adsorbed. Each fragment is alone in its cell on a clean face, where a film that grows is crowded and rough. Energies are electronic, with no zero-point energy unless they say so. The slab is Ti24Si48, with its lowest 30 atoms held, in a cell of 1.36 nm² by 22.5 Å, with a dipole correction. Its k-mesh is 2×2 shifted for structures and 3×3 for energies, which are extrapolated from a Gaussian smearing of 0.2 eV. Each energy had a search for lower electronic states. rev-vdW-DF2's also tested for a magnet, and the other methods have spin only where it found one. Wavenumbers are with the slab held still, so by the reduced mass the stretch of a bond to one of its atoms is too low, by up to about half where that atom is much the lighter. Reactants and products are each at their lowest found, and apart, from runs that aren't among those timed here. Atoms count as bonded within 1.22 times the sum of their covalent radii plus 0.1 Å, and hollows of different stacking aren't told apart.", "search": "The learned potential PET-MAD began 18 scans and 40 guesses with the bonds half made, and refined the lowest, which it also tried at 24 other places. Another learned potential climbed from 32 copies of the lowest tops. DFT tried 2 of the lowest paths, and a lower one may exist. Moves between sites and conformers are taken to be faster than the step. One calculator jumped between all these structures, which is the likely cause of any warning on its trajectory's energy.", "known_errors": ["Against 15 barriers of small molecules on Ru, Rh, Ir and NiAl, derived from measurements (three are those of functionals that match molecular beams, one of them RPBE), the mean absolute error was 0.41 eV (46% of the mean size) in rev-vdW-DF2, 0.50 (55%) in r²SCAN+rVV10, 0.35 (39%) in optB88-vdW and 0.16 (18%) in RPBE. On average rev-vdW-DF2 put the 7 from the gas 0.56 eV (77%) too low, the 5 splittings on the surface 0.29 eV (31%) too low and the 3 recombinations 0.28 eV (22%) too high. In rev-vdW-DF2, 29 differences between them of over 0.2 eV (0.87 on average) were 58% off, and 86% had the right sign. So rev-vdW-DF2 missed our pass mark (0.2 eV and 25%, with differences under 50% off and 85% right in sign). RPBE met it. Trends between faces are barely tested. No measured case had a halogen, a precursor or a large ligand, or was on Mo or a silicide.", "A random 162 steps were searched again on PET-MAD alone, about three times as hard and from another seed. In rev-vdW-DF2 its top was over 0.1 eV lower (about 14% of a typical barrier) in 24, and that much higher in 11. Only 10 of the lower ones were converged saddles that lead to the products, and those were at most 0.5 eV lower.", "As a test of the program alone, VASP made r²SCAN+rVV10 single points on the same structures for 1099 steps of smaller fragments without spin. Its barriers differed from our DFT code's by a mean 0.004 eV (0.6% of their mean size), and by at most 0.03."], "outcome": "The top is a saddle that was converged on DFT's forces, with a negative curvature along its mode. DFT relaxations from its two sides gave the structures before and after it. Those could stop at 0.05 eV/Å, so either may be a shelf and no true minimum.", "top_above_the_reactants_eV": {"rev-vdW-DF2": 1.13, "r²SCAN+rVV10": 1.21, "optB88-vdW": 1.13, "RPBE": 1.21, "range": "0.08 eV, 7% of their mean size (0.08 eV without RPBE)"}, "reaction_energy_eV": {"rev-vdW-DF2": 0.02, "r²SCAN+rVV10": 0.09, "optB88-vdW": -0.01, "RPBE": 0.22, "range": "0.23 eV, of values near zero (0.10 eV without RPBE)", "signs": "too near zero to tell"}, "rates": {"about": "By transition-state theory, at kT/h over the highest in free energy of the top and the two sides, with no tunnelling, diffusion or count of equivalent paths. Where two fragments meet, a constant is per site, and is to be multiplied by both coverages. The adsorbate's atoms vibrate harmonically on a rigid slab, with imaginary modes and those under 50 cm⁻¹ raised to that, which understates the entropy of what is loosely bound.", "°C": [200, 300, 400], "forward": {"rev-vdW-DF2_zero_point_change_to_the_top_eV": -0.2, "rev-vdW-DF2_prefactor_over_the_top_at_300_°C_per_s": "7.1e+12", "log10_rate_constant_per_s": {"rev-vdW-DF2": [2.9, 4.7, 6.0], "r²SCAN+rVV10": [2.1, 4.0, 5.4], "optB88-vdW": [2.8, 4.6, 5.9], "RPBE": [2.0, 3.9, 5.3], "range": [0.9, 0.8, 0.7], "range_without_RPBE": [0.8, 0.7, 0.6]}}, "backward": {"rev-vdW-DF2_zero_point_change_to_the_top_eV": -0.07, "rev-vdW-DF2_prefactor_over_the_top_at_300_°C_per_s": "1.6e+13", "log10_rate_constant_per_s": {"rev-vdW-DF2": [2.1, 4.1, 5.5], "r²SCAN+rVV10": [2.0, 4.0, 5.4], "optB88-vdW": [1.7, 3.8, 5.2], "RPBE": [3.3, 5.1, 6.4], "range": [1.6, 1.3, 1.2], "range_without_RPBE": [0.4, 0.3, 0.3]}}}, "in_rev-vdW-DF2": {"apart": {"NH2*": "N to 1 Si and 1 Ti", "H*": "H to 1 Si and 1 Ti", "NH*": "N to 2 Si and 1 Ti"}, "along_the_path": {"before": {"eV_against_the_top_on_the_structures_mesh": -1.15, "parting_N1–H2_Å": 1.02, "bonded": "N to 1 Si and 1 Ti"}, "top": {"eV_against_the_top_on_the_structures_mesh": 0.0, "parting_N1–H2_Å": 1.47, "bonded": "N to 1 Si and 1 Ti; H to 1 Si and 1 Ti"}, "after": {"eV_against_the_top_on_the_structures_mesh": -0.59, "parting_N1–H2_Å": 2.49, "bonded": "N to 1 Si and 1 Ti; H to 1 Si and 1 Ti"}}, "at_the_top": {"bonds_to_the_slab_Å": {"N1–Si(s)": [1.7], "N1–Ti(s)": [2.17], "H2–Si(s)": [1.82], "H2–Ti(s)": [1.94]}, "own_bonds_Å": {"N1–H3": 1.02}, "bader_charge_e": -1.26, "bader_charges_e": {"N1": -1.61, "H2": -0.04, "H3": 0.39}, "work_function_eV": {"clean": 4.68, "with_it": 4.5}, "d_band_centre_of_the_bonded_atoms_when_clean_eV": 1.13, "largest_move_of_a_slab_atom_Å": 0.51, "wavenumbers_cm-1": "1343i 219 357 438 678 793 846 1266 3444", "structure_Å": "N1 0.00 0.00 0.96; H2 1.43 -0.07 0.62; H3 -0.32 0.57 1.75; Ti(s) 0.69 0.85 -0.91; Si(s) -0.84 -1.25 0.17; Si(s) 2.63 -0.67 -0.61"}}, "run_times": ["a search for a fragment's poses with the learned potential PET-MAD (75 atoms): 122 s on 16 vCPUs (AMD EPYC).", "a search for a step's saddles with the learned potential PET-MAD (75 atoms): 797 s on 16 vCPUs (AMD EPYC).", "rev-vdW-DF2 search for a saddle and its ends in our DFT code, with the learned potential PET-MAD choosing the steps (75 atoms): 630 s on 16 vCPUs (AMD EPYC).", "rev-vdW-DF2 relaxation of a slab in our DFT code (72 atoms): 25 s on 16 vCPUs (AMD EPYC).", "rev-vdW-DF2 single point on a slab in our DFT code, with a search for lower electronic states, 3 runs (72 to 75 atoms): 15 to 250 s each on 16 vCPUs (AMD EPYC).", "r²SCAN+rVV10 single point on a slab in our DFT code, with a search for lower electronic states, 2 runs (72 to 75 atoms): 68 to 115 s each on 16 vCPUs (AMD EPYC).", "optB88-vdW single point on a slab in our DFT code, with a search for lower electronic states, 2 runs (72 to 75 atoms): 23 to 49 s each on 16 vCPUs (AMD EPYC).", "RPBE single point on a slab in our DFT code, with a search for lower electronic states, 2 runs (72 to 75 atoms): 31 to 39 s each on 16 vCPUs (AMD EPYC).", "searches for saddles and their ends with a learned potential, and not DFT (75 atoms): 13 s on one shared H100.", "rev-vdW-DF2 force constants of an adsorbate by finite differences in our DFT code (75 atoms): 247 s on 16 vCPUs (AMD EPYC)."]}